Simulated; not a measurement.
{"formula": "Na5LaW4O16", "space_group": "I4_1/a", "property": "refractive index and optical absorption", "method": {"name": "r²SCAN by independent particles, moved to HSE06's gap, without excitons, local fields, phonons or spin–orbit coupling", "program": "dft", "known_error": "In our tests on 54 crystals with direct gaps over 1.2 eV, it missed the refractive index measured below the gap by 3% on average, while Abbe numbers were about a quarter too high, and absorption near the edge was often only half the measured."}, "notes": ["If p, d or f levels of W form a band edge, spin–orbit coupling mixes them, which can brighten a weak or forbidden transition, though not one that parity forbids. r²SCAN misplaces the f levels of La, so the transitions from or to them are unreliable.", "The onsets share the error of HSE06's gap. In our tests on 35 oxides of early transition metals to which it gave over 4 eV, HSE06's gap was always wider than the measured one, mostly an edge of absorption, by 1.0 eV on average.", "The remaining notes are on the crystal's structure and ground state.", "In a wide-gap oxide of Ti, V, Nb, Ta, Mo or W, the gap in r²SCAN is typically 0 to 15% below the measured edge of absorption, by our tests."], "structure": {"origin_choice": 2, "cell": {"a": 11.637, "c": 11.447}, "sites": [["Na", "4a", 0, 0.25, 0.125], ["Na", "16f", 0.1226, 0.0449, 0.8404], ["La", "4b", 0, 0.25, 0.625], ["W", "16f", 0.0973, 0.0691, 0.3572], ["O", "16f", 0.0268, 0.3989, 0.2727], ["O", "16f", 0.0607, 0.3677, 0.7972], ["O", "16f", 0.086, 0.4358, 0.5624], ["O", "16f", 0.183, 0.4663, 0.9877]], "relaxed_in": "r²SCAN", "starting_structure": "a calculated one from the Materials Project"}, "values": {"refractive_index_at_long_wavelengths": 1.82, "electronic_permittivity": 3.3, "refractive_index_at_589_nm": 1.85, "birefringence_at_long_wavelengths": 0.004, "birefringence_at_589_nm": 0.004, "abbe_number": 39, "onset_of_direct_absorption_at_1_per_μm_eV": 6.46, "onset_above_band_gap_eV": 0.09, "onset_of_direct_absorption_at_10_per_μm_eV": 6.53, "direct_absorption_at_589_nm_per_μm": 0, "efficiency_of_an_ideal_solar_cell_0.5_μm_thick_by_direct_absorption_percent": 0.0}, "ground_state": {"method": "r²SCAN", "program": "dft", "energy_above_hull_meV_per_atom": 8, "magnetic_order": "none"}, "notes_on_the_results": {"notes": ["Every transition is moved up by 1.12 eV, which makes the least direct gap 6.37 eV, as in HSE06. That is also its band gap.", "The transition across r²SCAN's least direct gap, at Γ, is forbidden or nearly so: its Kane energy 2|p|²/m is under 0.01 eV. The first transition at that point whose mean Kane energy is 1 eV or more lies 0.37 eV higher.", "The polarisations' onsets lie close together: their spread, from where one reaches 1 per μm to where all do, is 0.01 eV.", "Up to 13 eV, the mean ε₂, smoothed by 0.1 eV, has peaks of 7.1 at 7.0 eV and 4.8 at 9.7 eV."]}, "run_times": {"this_property": ["HSE06 single point with band energies (52 atoms, 2×2×2 k-mesh, bands at 1 k-point): 23 s on 32 vCPUs (AMD EPYC).", "r²SCAN single point with independent-particle optics (52 atoms, 3×3×3 k-mesh, 434 bands, k·p interpolation between the k-points): 75 s on 16 vCPUs (AMD EPYC).", "r²SCAN single point with independent-particle optics (52 atoms, 3×3×3 k-mesh, 1 k-point for the optics, 164 empty bands): 36 s on 16 vCPUs (AMD EPYC).", "Together these used 42 vCPU-minutes."]}}